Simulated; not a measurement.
{"material": "A free film of θ (C2/m) Al2O3 with (-201) faces, 8 layers of cations thick, at its crystal's own lattice, bare", "series": ["A free film of θ (C2/m) Al2O3 with (-201) faces, at its crystal's own lattice, bare. What changes is the thickness."], "method": "Plane-wave PAW DFT in VASP 6.6.1, with static nuclei and a 600 eV cutoff, on a neutral periodic film of Al16O24 with 14 Å of vacuum and a dipole correction. It was cut from the crystal's r²SCAN+rVV10 structure (indexed on a cell of 11.771, 2.904 and 5.610 Å at 90.0°, 104.0° and 90.0°), with a face of 2.904 × 7.225 Å at 78.4°. Energies are on a 5×1 k-mesh that is shifted off Γ. Levels are on a 4×2 one with Γ, which can miss a band's edge, and so are HSE06's energies, as differences from r²SCAN+rVV10's. One-shot HSE06 is HSE06's energy and levels on r²SCAN+rVV10's orbitals, without self-consistency. There is no vibrational energy, substrate or electrode. The learned potential PET-MAD, with an electrostatic term of ours, relaxed 154 arrangements of a face on 1 cut between the layers of cations, with the inside held, and then 10 whole films. With its steps, r²SCAN+rVV10 relaxed 1 structure. No larger cell was searched, and no other phase unless the film fell into it. Every atom was free, with no symmetry. The other functionals' values are single points on that structure and on its crystal's. By our own marks, a film keeps its phase if at most a twentieth of its middle layers' bonds break, as few are new, and as vectors they lie within 0.35 Å of the crystal's on average. A bond that moves by over 1.2 Å counts as broken.", "known_errors": ["r²SCAN+rVV10's bare surface energies, as means over Wulff shapes, against 17 measured on oxides, nearly all by calorimetry on powders: 28% off on average (our mark is 25%), and 7 are too large in size; the changes between them are 79% off (mark 50%), and 37 of 49 go the right way. This missed our marks. The measurements disagree too: monoclinic ZrO2 has 3.45 J/m² by its heat of solution (Radha et al., 2009), and 1.93 by that of adsorbing water (Drazin and Castro, 2015).", "r²SCAN+rVV10's shifts of the outer atoms, against 18 from diffraction on TiO2, Al2O3, MgO and ZnO: 64% off on average (our mark is 40%), and 12 are too large in size; 16 of 18 have the right sign. This missed our marks.", "The crystals' ionisation energies in HSE06, one-shot or self-consistent, against 9 from photoemission on oxides and GaN: 7% off on average (our mark is 10%), and 3 are too large in size; the changes between them are 71% off (mark 50%), and 24 of 27 go the right way. This missed our marks.", "A search with twice the effort, from another seed, found a lower form, by over 0.02 J/m², in 0 of 40 bare films that keep their phase. The largest gain was 0.00 J/m², or 0% of their mean surface energy.", "The records give the forms so found, but a film with no such start may have missed as much.", "In PBEsol, Quantum ESPRESSO's energies for each area differ from VASP's by 1.1% on average, in 82 of our bare films.", "On average over the 27 of our bare Al2O3 films that had both, one-shot HSE06 differs from self-consistent HSE06 by 0.2% in the energy for each area, +0.06 eV (+0.8%) in the ionisation energy and -0.01 eV (-0.2%) in the gap."], "thickness_at_the_crystal's_density_nm": 1.81, "r²SCAN+rVV10_phase": "Of the 48 bonds that its middle has as cut, it has broken 0, and it has made 0 new. As vectors they lie 0.05 Å from the crystal's. The coordination there is 4.9. So it keeps its phase.", "energies": {"about": "The film's energy over that of its crystal, for the area of its two faces, so it's their mean.", "surface_energy_J_per_m2": {"r²SCAN+rVV10": 1.636, "r²SCAN": 1.428, "PBEsol": 1.297, "LDA": 1.457, "one-shot HSE06": 1.263, "spread_as_percent_of_the_main_value": 23}, "the_compound's_usual_phase": "α (corundum, R-3c)", "the_film's_energy_over_that_phase's_crystal_meV_per_cation": {"r²SCAN+rVV10": 339.2, "r²SCAN": 283.5, "PBEsol": 302.7, "LDA": 361.4, "one-shot HSE06": 247.6}, "its_own_crystal's_part_of_that_meV_per_cation": {"r²SCAN+rVV10": 76.9, "r²SCAN": 54.6, "PBEsol": 94.7, "LDA": 127.8, "one-shot HSE06": 45.1}}, "r²SCAN+rVV10_stress": {"about": "The film's stress beyond its crystal's, as the mean of its two faces. It's positive where a face would shrink, and x is along the cell's first axis.", "surface_stress_N_per_m": {"xx": -4.1, "yy": -1.71, "xy": 0.0}}, "levels_eV": {"the_top's_vacuum_over_the_bottom's": {"r²SCAN+rVV10": 0.0, "r²SCAN": 0.0, "PBEsol": 0.0, "LDA": 0.0}, "about_the_edges": "Against the vacuum beside each face. The film's own edges are its last filled and first empty levels, wherever in the film they lie. The crystal's edges are those of the bulk, placed by the mean potential at the middle layers' cations, so they leave out surface states and confinement.", "the_film's_own_edges": {"r²SCAN+rVV10": {"top": {"ionisation_energy": 7.93, "electron_affinity": 2.84}, "bottom": {"ionisation_energy": 7.93, "electron_affinity": 2.84}, "gap": 5.1}, "one-shot HSE06": {"top": {"ionisation_energy": 8.82, "electron_affinity": 2.67}, "bottom": {"ionisation_energy": 8.82, "electron_affinity": 2.67}, "gap": 6.16}}, "the_crystal's_edges": {"r²SCAN+rVV10": {"top": {"ionisation_energy": 8.29, "electron_affinity": 2.73}, "bottom": {"ionisation_energy": 8.29, "electron_affinity": 2.73}, "gap": 5.56}, "one-shot HSE06": {"top": {"ionisation_energy": 9.14, "electron_affinity": 2.57}, "bottom": {"ionisation_energy": 9.14, "electron_affinity": 2.57}, "gap": 6.57}}}, "r²SCAN+rVV10_structure": {"about": "Coordinations are Hoppe's effective ones, with their weighted bond lengths. An anion's charge is Bader's, with its hydrogens'. A face's anions are those down to 1.2 Å under its outer layer of cations.", "space_group_within_0.05_A": "C2/m", "its_cut_leaves_two_like_faces": true, "the_crystal": {"coordination": 4.9, "bond_A": 1.85, "bader_charge_e": 2.5, "anions": ["4 O on 3 cations at 1.81 Å, -1.66 e", "2 O on 4 cations at 1.93 Å, -1.68 e"]}, "layers_of_cations_from_the_top": {"coordination": [4.5, 4.7, 4.9, 4.9, 4.9, 4.9, 4.7, 4.5], "bond_A": [1.828, 1.836, 1.847, 1.852, 1.852, 1.847, 1.836, 1.828], "bader_charge_e": [2.49, 2.5, 2.5, 2.5, 2.5, 2.5, 2.5, 2.49]}, "each_face's_anions_and_any_foreign_ones_inside": {"top": ["3 O on 3 cations at 1.80 Å, -1.65 e"], "bottom": ["3 O on 3 cations at 1.80 Å, -1.65 e"]}, "cell_A": [[2.904, 0.0, 0.0], [1.452, 7.078, 0.0], [0.0, 0.0, 30.8]], "fractional_positions": {"O": "0.4423 0.1096 0.7730; 0.1036 0.7870 0.7519; 0.7701 0.4540 0.7469; 0.9604 0.0733 0.7029; 0.6413 0.7117 0.6867; 0.3081 0.3781 0.6781; 0.1927 0.6091 0.6106; 0.5230 0.9487 0.6066; 0.8616 0.2714 0.6053; 0.7490 0.4966 0.5412; 0.4129 0.1688 0.5411; 0.0790 0.8367 0.5348; 0.9606 0.0735 0.4652; 0.6267 0.7414 0.4589; 0.2906 0.4137 0.4588; 0.1780 0.6389 0.3947; 0.5166 0.9615 0.3934; 0.8469 0.3011 0.3894; 0.7315 0.5322 0.3219; 0.3984 0.1986 0.3133; 0.0792 0.8370 0.2971; 0.2695 0.4563 0.2531; 0.9360 0.1233 0.2481; 0.5973 0.8007 0.2270", "Al": "0.8893 0.2155 0.7564; 0.5442 0.9058 0.7311; 0.2110 0.5722 0.7207; 0.8677 0.2588 0.6634; 0.6367 0.7212 0.6297; 0.9779 0.0389 0.5736; 0.2949 0.4047 0.5730; 0.6371 0.7205 0.5169; 0.4025 0.1898 0.4831; 0.7447 0.5055 0.4270; 0.0617 0.8714 0.4264; 0.4029 0.1891 0.3702; 0.1719 0.6515 0.3366; 0.8286 0.3382 0.2793; 0.4954 0.0045 0.2689; 0.1503 0.6948 0.2436"}}, "run_times": ["a crystal's r²SCAN+rVV10 relaxation in VASP, with steps from PET-MAD (10 atoms): 394 s on 16 vCPUs (Intel Xeon).", "a search of the faces with the learned potential PET-MAD, 2 runs (40 atoms): 98 to 131 s each on 16 vCPUs (AMD EPYC, Intel Xeon).", "a film's r²SCAN+rVV10 relaxation in VASP, with steps from PET-MAD (40 atoms): 430 s on 16 vCPUs (AMD EPYC).", "a film's single points in VASP, in r²SCAN+rVV10, r²SCAN, PBEsol and the LDA, with Bader's charges by critic2 (40 atoms): 405 s on 16 vCPUs (AMD EPYC).", "a film's one-shot HSE06 single point in VASP, after one in r²SCAN+rVV10 (40 atoms): 330 s on 16 vCPUs (Intel Xeon).", "a crystal's single points in VASP, in r²SCAN+rVV10, r²SCAN, PBEsol and the LDA, with Bader's charges by critic2, 2 runs (10 atoms): 135 to 185 s each on 8 vCPUs (AMD EPYC).", "a crystal's one-shot HSE06 single point in VASP, after one in r²SCAN+rVV10, 3 runs (10 atoms): 79 to 212 s each on 8 vCPUs (AMD EPYC).", "a crystal's single points in VASP, in r²SCAN+rVV10, r²SCAN, PBEsol and the LDA, with Bader's charges by critic2 (10 atoms): 132 s on 16 vCPUs (AMD EPYC).", "a crystal's r²SCAN+rVV10 relaxation in VASP, with steps from PET-MAD (10 atoms): 409 s on 8 vCPUs (AMD EPYC)."]}